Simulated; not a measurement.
{"material": "amorphous H₅₀Si₅₀ at 1.691 g/cm³", "family": "covalent amorphous films", "design": {"base": "Si", "second": "H", "second_percent": 50, "third": null, "third_percent": 0, "fourth": null, "fourth_percent": 0, "packing": 84}, "nominal_atomic_percent": {"H": 50.0, "Si": 50.0}, "method": "One cell of this glass, which learned potentials quenched from the melt and DFT then relaxed. One cell's values scatter about the glass's. Springs hindered gas molecules from forming while it was hot, and where there is Si they also hinder any O from bonding to C or H. The density is an input. So fast a quench leaves far more dangling bonds than a real film has, and the composition may really crystallise or unmix. VASP then calculated the cells in r²SCAN+rVV10 at one k-point, without spin. A cell counts as relaxed if no force is over 0.15 eV/Å. A learned potential proposes how the ions follow a strain or a field, and directions in which it slides are pinned. That can leave one cell's modulus a fifth too high. The moduli are Voigt's averages, an upper bound. Neighbours are counted within 0.4 Å of the sum of their covalent radii but not across four-membered rings, and their means are over the atoms other than hydrogen. The mean bond length averages each kind of bond's median, and leaves out bonds to hydrogen. The formation energy is from the elements' crystals and molecules, whose runs had their own cutoff and k-meshes, with no correction. The electrons' responses are plain r²SCAN's. The spectrum is of independent electrons on a finer mesh, with the empty bands raised by HSE06's shift. The index is at 633 nm, from ε∞ in a finite field, with that spectrum's dispersion. A defect's absorption can pull a cell's index below √ε∞.", "check_against_measurements": {"summary": "Against measurements on deposited films, at their measured densities, this method's mean error, and its root-mean-square error in a change, were: Young's modulus 15% high and 31% (9 cases, and 4 with no value); index 31% high and 76% (10 cases, and 7 with no value); dielectric constant κ 4% low and 23% (13 cases, and 1 with no value). Over amorphous materials of all sorts, they were 1% high and 2% for 50 bond lengths, and 1% high and 13% for 53 coordination numbers. The index did no better than predicting no change. No formation energy or thermal conductivity was compared.", "properties": {"Young's modulus": {"bar": "missed, with an error in a change of 31%, against a bar of 22% and 143% for predicting no change", "least_change_taken_as_resolved": "37%"}, "dielectric constant κ": {"bar": "missed, with an error in a change of 23%, against a bar of 15% and 40% for predicting no change", "least_change_taken_as_resolved": "27%"}, "mean bond length": {"bar": "missed, with an error in a change of 2.7% among films, against a bar of 2% and 22% for predicting no change", "least_change_taken_as_resolved": "4%"}, "mean coordination number": {"bar": "missed, with an error in a change of 13% (15% among films), against a bar of 10% and 69% for predicting no change", "least_change_taken_as_resolved": "17%"}}, "failed": {"refractive index": "an error in a change of 76%, against a bar of 3.5% and 18% for predicting no change"}}, "atoms_in_the_cell": {"H": 76, "Si": 76}, "density_g_per_cm3": 1.691, "youngs_modulus_gpa": 44.337, "mean_coordination": 3.987, "mean_bond_length_angstrom": 2.354, "formation_energy_ev_per_atom": 0.14, "pressure_gpa": -0.023, "static_dielectric_constant": 8.437, "refractive_index": 2.89, "bulk_modulus_gpa": 27.545, "shear_modulus_gpa": 17.998, "electronic_dielectric_constant": 6.893, "hse06_gap_between_levels_at_gamma_ev": 0.937, "failures": [], "structure_from_the_learned_potential": {"cubic_cell_side_angstrom": 12.949, "positions_angstrom": {"H": [[10.921, 11.275, 1.345], [2.219, 9.864, 9.067], [9.99, 1.79, 3.863], [9.94, 8.789, 9.442], [1.143, 4.328, 12.333], [3.342, 10.55, 3.213], [8.636, 9.306, 7.24], [3.776, 1.939, 3.282], [6.088, 6.988, 4.233], [11.826, 8.979, 7.785], [6.935, 9.254, 5.527], [9.198, 10.089, 4.204], [1.341, 2.308, 10.263], [12.674, 10.208, 9.342], [1.24, 12.716, 3.812], [7.337, 12.837, 10.624], [1.264, 7.797, 8.585], [6.834, 0.679, 7.776], [7.411, 3.36, 11.825], [2.405, 5.926, 5.784], [2.717, 0.013, 10.581], [7.458, 2.061, 9.904], [0.205, 11.791, 6.638], [9.939, 7.5, 7.525], [11.81, 7.772, 0.948], [3.734, 9.296, 12.134], [5.618, 1.262, 11.982], [9.522, 7.316, 4.183], [4.936, 9.621, 8.451], [8.816, 7.318, 10.901], [10.888, 10.723, 10.759], [1.753, 12.036, 8.402], [7.406, 1.804, 1.023], [6.69, 3.635, 1.114], [1.127, 9.347, 6.736], [4.137, 2.967, 4.929], [6.825, 5.126, 2.609], [7.244, 2.89, 3.407], [3.453, 11.57, 6.242], [4.095, 4.025, 7.691], [6.428, 7.603, 7.586], [8.07, 11.305, 6.018], [6.865, 12.698, 12.815], [4.413, 2.393, 9.013], [8.294, 0.959, 5.934], [10.654, 1.992, 6.534], [7.011, 7.979, 9.877], [7.678, 8.948, 2.844], [11.372, 0.226, 5.63], [4.817, 8.964, 3.909], [3.736, 5.241, 4.308], [8.172, 6.172, 9.034], [0.919, 3.608, 8.798], [7.87, 6.052, 12.641], [5.374, 12.941, 5.807], [5.5, 11.351, 3.701], [4.322, 7.598, 6.474], [6.377, 11.314, 9.322], [6.993, 0.224, 3.27], [2.702, 2.23, 7.555], [8.847, 12.911, 1.471], [9.824, 11.888, 7.695], [2.849, 8.743, 5.191], [4.083, 0.354, 7.811], [11.212, 10.782, 5.375], [9.606, 7.524, 0.088], [12.836, 9.459, 1.695], [11.791, 8.864, 3.595], [7.782, 6.409, 5.894], [11.054, 0.432, 12.402], [1.591, 10.758, 4.855], [2.799, 0.997, 5.504], [9.953, 12.286, 3.965], [8.066, 6.664, 2.424], [3.601, 10.769, 10.54], [10.153, 5.237, 0.245]], "Si": [[1.51, 9.359, 5.309], [5.082, 6.984, 7.597], [4.594, 12.276, 6.879], [5.853, 7.946, 1.086], [3.202, 5.222, 10.223], [9.889, 1.26, 11.928], [0.714, 8.595, 11.625], [4.864, 4.252, 4.922], [0.683, 11.133, 12.142], [8.368, 10.258, 2.99], [6.641, 11.79, 2.858], [0.622, 10.731, 1.527], [11.839, 7.098, 11.311], [2.855, 11.72, 11.398], [6.664, 9.621, 12.552], [1.187, 5.305, 6.373], [11.554, 5.062, 12.692], [2.917, 10.487, 1.791], [8.071, 1.388, 7.343], [3.69, 8.652, 0.531], [5.849, 10.729, 8.066], [5.548, 4.131, 0.321], [2.829, 2.611, 2.356], [2.81, 1.348, 0.43], [12.393, 1.41, 1.939], [5.162, 7.668, 3.29], [2.038, 8.512, 9.643], [2.349, 5.202, 12.448], [11.246, 12.076, 4.65], [11.418, 7.566, 7.601], [1.047, 6.798, 2.447], [12.697, 4.883, 1.956], [9.728, 0.11, 8.627], [5.283, 4.701, 7.116], [12.139, 6.075, 9.245], [6.393, 6.229, 12.547], [10.791, 4.164, 9.017], [12.234, 6.546, 5.717], [7.092, 3.433, 10.369], [0.578, 0.807, 12.829], [4.699, 3.374, 10.089], [0.734, 12.78, 7.608], [10.268, 2.37, 2.513], [1.806, 7.334, 0.288], [10.65, 4.664, 3.021], [8.774, 12.472, 10.717], [4.065, 7.326, 9.695], [11.393, 3.265, 6.765], [7.471, 3.725, 7.252], [11.208, 3.196, 11.146], [0.67, 3.013, 3.117], [6.903, 4.28, 3.808], [5.964, 7.951, 10.937], [3.797, 12.198, 0.502], [12.203, 11.244, 10.303], [8.818, 1.385, 1.026], [3.614, 4.593, 1.428], [6.038, 11.694, 0.577], [12.041, 0.346, 9.199], [3.292, 6.247, 3.008], [9.851, 8.373, 10.872], [0.053, 1.8, 10.801], [9.785, 10.332, 1.141], [7.53, 10.062, 6.619], [1.273, 5.049, 8.736], [10.603, 4.889, 5.323], [0.539, 3.193, 5.574], [12.941, 8.064, 4.104], [8.495, 4.721, 9.049], [1.874, 1.56, 6.523], [10.384, 8.087, 1.224], [8.861, 10.291, 11.931], [9.488, 6.708, 2.827], [12.933, 12.388, 3.07], [4.574, 2.32, 12.115], [8.282, 5.049, 5.532]]}}, "structure_relaxed_by_dft": {"cubic_cell_side_angstrom": 12.949, "positions_angstrom": {"H": [[10.942, 11.309, 1.334], [2.188, 9.764, 9.06], [10.003, 1.806, 3.892], [9.937, 8.759, 9.441], [1.173, 4.239, 12.423], [3.345, 10.476, 3.178], [8.66, 9.252, 7.187], [3.754, 1.861, 3.341], [6.088, 7.002, 4.21], [11.815, 8.987, 7.869], [6.903, 9.271, 5.517], [9.184, 10.076, 4.19], [1.315, 2.424, 10.261], [12.86, 10.269, 9.449], [1.247, 12.729, 3.824], [7.331, 12.828, 10.629], [1.308, 7.649, 8.6], [6.853, 0.661, 7.791], [7.457, 3.372, 11.814], [2.397, 5.96, 5.793], [2.783, 0.136, 10.6], [7.465, 2.058, 9.878], [0.212, 11.773, 6.665], [9.928, 7.483, 7.54], [11.823, 7.772, 0.948], [3.714, 9.295, 12.062], [5.673, 1.27, 12.081], [9.41, 7.295, 4.153], [4.994, 9.551, 8.501], [8.778, 7.294, 10.916], [10.918, 10.727, 10.734], [1.778, 12.067, 8.431], [7.399, 1.798, 1.047], [6.778, 3.698, 1.084], [1.112, 9.316, 6.747], [3.997, 3.112, 4.815], [6.764, 5.209, 2.59], [7.239, 2.956, 3.42], [3.453, 11.478, 6.292], [4.099, 3.977, 7.696], [6.438, 7.556, 7.597], [8.084, 11.306, 6.032], [6.902, 12.709, 12.822], [4.429, 2.316, 9.011], [8.314, 0.925, 5.91], [10.63, 1.977, 6.485], [7.006, 7.992, 9.829], [7.681, 8.953, 2.782], [11.392, 0.235, 5.642], [4.848, 9.032, 3.902], [3.782, 5.417, 4.353], [8.164, 6.177, 8.987], [0.897, 3.56, 8.708], [7.903, 6.068, 12.661], [5.361, 12.882, 5.851], [5.485, 11.324, 3.677], [4.304, 7.55, 6.5], [6.433, 11.267, 9.362], [6.951, 0.232, 3.232], [2.726, 2.223, 7.543], [8.883, 12.912, 1.508], [9.856, 11.887, 7.698], [2.848, 8.728, 5.184], [4.051, 0.298, 7.849], [11.227, 10.781, 5.393], [9.576, 7.561, 0.094], [12.827, 9.464, 1.657], [11.773, 8.853, 3.574], [7.749, 6.432, 5.963], [11.055, 0.408, 12.418], [1.567, 10.753, 4.856], [2.802, 0.986, 5.477], [9.943, 12.283, 3.974], [8.062, 6.626, 2.287], [3.435, 10.784, 10.518], [10.093, 5.212, 0.274]], "Si": [[1.505, 9.348, 5.316], [5.081, 6.953, 7.628], [4.582, 12.214, 6.927], [5.839, 7.966, 1.041], [3.202, 5.155, 10.238], [9.89, 1.241, 11.945], [0.653, 8.597, 11.65], [4.828, 4.333, 4.89], [0.63, 11.52, 12.258], [8.376, 10.262, 2.96], [6.631, 11.779, 2.842], [0.606, 10.738, 1.505], [11.844, 7.041, 11.309], [2.8, 11.81, 11.384], [6.668, 9.632, 12.524], [1.179, 5.335, 6.382], [11.487, 5.035, 12.68], [2.896, 10.48, 1.761], [8.087, 1.365, 7.321], [3.667, 8.671, 0.467], [5.881, 10.684, 8.11], [5.597, 4.147, 0.316], [2.857, 2.591, 2.408], [2.839, 1.385, 0.445], [12.407, 1.415, 1.97], [5.195, 7.739, 3.269], [2.006, 8.424, 9.682], [2.384, 5.118, 12.482], [11.244, 12.078, 4.661], [11.41, 7.575, 7.637], [1.025, 6.785, 2.42], [12.68, 4.874, 1.933], [9.753, 0.112, 8.628], [5.277, 4.669, 7.115], [12.128, 6.034, 9.245], [6.423, 6.242, 12.53], [10.763, 4.143, 8.97], [12.217, 6.575, 5.731], [7.096, 3.425, 10.363], [0.581, 0.934, 12.845], [4.703, 3.307, 10.088], [0.748, 12.779, 7.616], [10.279, 2.37, 2.531], [1.824, 7.276, 0.246], [10.643, 4.673, 3.019], [8.775, 12.477, 10.715], [4.054, 7.286, 9.729], [11.365, 3.247, 6.744], [7.469, 3.698, 7.207], [11.143, 3.189, 11.125], [0.672, 3.031, 3.121], [6.889, 4.359, 3.786], [5.982, 7.938, 10.914], [3.795, 12.208, 0.488], [12.256, 11.264, 10.378], [8.818, 1.385, 1.045], [3.679, 4.554, 1.468], [6.04, 11.706, 0.548], [12.064, 0.352, 9.212], [3.315, 6.32, 2.919], [9.85, 8.319, 10.866], [0.044, 1.866, 10.795], [9.813, 10.357, 1.128], [7.545, 10.047, 6.613], [1.261, 5.005, 8.736], [10.59, 4.909, 5.329], [0.543, 3.213, 5.577], [12.933, 8.062, 4.084], [8.469, 4.721, 9.018], [1.888, 1.554, 6.51], [10.398, 8.105, 1.218], [8.89, 10.276, 11.907], [9.456, 6.701, 2.785], [12.939, 12.374, 3.088], [4.615, 2.323, 12.151], [8.27, 5.1, 5.535]]}}, "run_times": ["melt and quenches on learned NEPs in LAMMPS, and an anneal on PET-MAD-S 1.6, 6 runs (152 atoms): 5,994 to 6,077 s each on 4 vCPUs (AMD EPYC).", "r²SCAN+rVV10 relaxation in VASP, 6 runs (152 atoms): 494 to 1,990 s each on 16 vCPUs (AMD EPYC).", "r²SCAN response to a field in VASP, 4 runs (152 atoms): 838 to 1,658 s each on 16 vCPUs (AMD EPYC).", "r²SCAN+rVV10 force constants in VASP, 4 runs (152 atoms): 364 to 670 s each on 16 vCPUs (AMD EPYC, Intel Xeon).", "r²SCAN+rVV10 elastic constants in VASP, 6 runs (152 atoms): 925 to 1,185 s each on 16 vCPUs (AMD EPYC).", "HSE06 levels in VASP, 4 runs (152 atoms): 97 to 198 s each on 16 vCPUs (AMD EPYC).", "r²SCAN optical spectrum in VASP, 4 runs (152 atoms): 312 to 417 s each on 16 vCPUs (AMD EPYC)."]}